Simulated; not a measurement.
{"formula": "Tc", "space_group": "P6_3/mmc", "property": "the elastic constants, and the bulk, shear and Young's moduli", "method": {"name": "small strains, starting from the crystal as relaxed in revTPSS", "program": "VASP 6.6.1", "run_in": "revTPSS", "as_run": ["VASP strained the relaxed crystal, in revTPSS."], "in_general": "The cell is strained slightly along each independent direction, its atoms are relaxed, and the elastic constants are read from the stresses, in the ground state's own method and magnetic order. The moduli are Hill's means for a dense polycrystal at 0 K. They say how a perfect crystal gives at first, and nothing of when it yields or breaks. Our DFT code, VASP or ABINIT gives the forces and stresses, and our own scripts fit the constants to them. Outside our DFT code they also relax the atoms, and they correct VASP's stress for its cutoff."}, "notes": ["VASP strained the relaxed crystal, in revTPSS."], "values": {"bulk_modulus_in_GPa": 327, "shear_modulus_in_GPa": 150, "Young's_modulus_in_GPa": 389}, "structure": {"cell": {"a": 2.726, "c": 4.373}, "sites": [["Tc", "2c", "1/3", "2/3", 0.25]], "relaxed_in": "revTPSS", "starting_structure": "a measured one from the Crystallography Open Database"}, "notes_on_the_results": {"notes": ["Elastic constants in GPa (atoms relaxed under strains of about 2%, x along a and y in the plane of a and b): C₁₁ = 533, C₁₂ = 254, C₁₃ = 193, C₃₃ = 597, C₄₄ = 138.", "A polycrystal, by Hill's mean: bulk modulus 327 GPa, shear modulus 150 GPa, Young's modulus 389 GPa, Poisson's ratio 0.30."]}, "run_times": {"this_calculation": ["The learned potential PET-OMat, finite-difference Hessian to precondition DFT's relaxation, 4 runs (2 atoms): 1 to 11 s each on 4 vCPUs (AMD EPYC), summing to 24 s.", "VASP, revTPSS relaxation in a fixed cell for the elastic constants, 2 runs (2 atoms, 17,100 k-points, 1 step): 55 to 72 s each on 16 vCPUs.", "VASP, revTPSS relaxation in a fixed cell for the elastic constants, 2 runs (2 atoms, 17,100 k-points): 18 min (8 steps) and 31 min (10 steps) on 32 vCPUs (AMD EPYC).", "Together these used 26 vCPU-hours."]}}